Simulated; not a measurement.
{"material": "amorphous Hf₉₀Al₅Si₅ oxynitride with 50% N", "nominal_atomic_percent": {"Al": 1.94, "Hf": 34.88, "N": 30.62, "O": 30.62, "Si": 1.94}, "how_its_cells_were_made": "The learned potential PET-MAD-S 1.6 cooled 6 melts of about 98 atoms (starting temperature 4400 to 4500 K) at 97 to 300 K/ps, with its pressure corrected to DFT's, to 45% of their starting temperature, and then to 300 K in a few ps. VASP, in r²SCAN+rVV10 without spin, then relaxed each glass's atoms and volume at 0 K. Springs kept the hot anions from pairing. So fast a quench leaves more disorder than a real glass has, and the composition may really crystallise or unmix.", "cell": "Number 1 of 6. One cell's values scatter about the glass's.", "atoms_in_the_cell": {"Al": 2, "Hf": 34, "N": 30, "O": 30, "Si": 2}, "structure": {"method": "A learned potential's quench, last relaxed in r²SCAN+rVV10 by our DFT code.", "cubic_cell_side_angstrom": 10.771, "positions_angstrom": {"Al": [[9.0, 7.89, 7.37], [0.32, 10.39, 1.72]], "Hf": [[0.41, 5.19, 8.07], [0.35, 7.35, 10.38], [6.54, 0.1, 6.44], [3.72, 5.71, 8.68], [1.79, 5.65, 5.27], [9.07, 4.34, 5.46], [5.91, 8.67, 9.44], [9.74, 7.9, 3.98], [4.9, 10.64, 1.17], [9.43, 0.27, 5.55], [7.68, 2.39, 8.24], [4.37, 3.42, 6.45], [6.35, 9.26, 3.69], [7.18, 5.7, 7.61], [2.47, 9.91, 9.88], [2.79, 5.21, 0.71], [4.13, 8.68, 6.63], [7.54, 1.15, 0.27], [5.36, 7.02, 1.34], [7.26, 5.54, 3.56], [8.32, 5.82, 0.23], [3.23, 10.77, 3.73], [2.02, 7.96, 2.35], [3.37, 3.17, 3.38], [9.94, 0.13, 8.86], [10.44, 2.86, 0.23], [2.26, 0.74, 6.72], [5.01, 1.1, 8.93], [2.34, 2.44, 9.65], [0.71, 8.8, 6.97], [5.7, 3.94, 0.3], [6.49, 1.9, 3.43], [8.26, 9.01, 1.22], [10.76, 5.31, 2.5]], "N": [[3.75, 4.87, 4.66], [6.22, 10.58, 10.16], [1.21, 9.14, 0.54], [9.55, 8.84, 5.77], [10.3, 8.67, 8.56], [6.69, 5.42, 1.57], [2.16, 1.9, 4.91], [6.32, 2.41, 9.73], [4.39, 9.29, 2.77], [5.92, 1.89, 7.07], [6.7, 2.51, 1.52], [1.27, 4.05, 3.55], [8.38, 0.48, 7.33], [7.38, 0.31, 4.59], [9.07, 1.88, 9.7], [3.53, 0.83, 10.44], [4.26, 1.3, 2.66], [0.36, 4.22, 6.01], [3.3, 2.08, 7.8], [0.29, 0.17, 6.79], [3.51, 6.54, 2.42], [4.54, 6.04, 10.62], [1.84, 6.18, 9.41], [9.52, 4.37, 1.17], [0.89, 7.14, 3.86], [2.51, 9.5, 7.77], [1.19, 6.41, 1.24], [6.97, 7.79, 0.18], [9.27, 5.81, 3.91], [6.89, 10.47, 2.0]], "O": [[10.62, 1.26, 1.39], [3.73, 10.52, 5.65], [10.04, 2.22, 4.84], [7.14, 5.55, 5.62], [9.07, 10.19, 10.64], [9.51, 7.32, 1.03], [0.58, 3.43, 9.03], [5.66, 6.9, 3.73], [8.34, 3.94, 7.29], [1.11, 6.83, 6.78], [3.77, 3.87, 9.83], [2.73, 4.77, 7.12], [7.65, 3.55, 4.06], [7.38, 7.75, 8.04], [5.03, 2.73, 4.62], [5.9, 8.99, 5.64], [1.08, 0.69, 9.41], [5.35, 4.77, 7.55], [5.26, 10.02, 7.88], [9.86, 5.94, 9.51], [9.84, 9.5, 2.65], [4.2, 8.91, 10.67], [4.69, 7.42, 8.09], [4.11, 3.92, 1.7], [7.78, 7.96, 3.12], [1.63, 3.43, 0.6], [7.17, 4.95, 9.57], [9.27, 6.16, 7.0], [3.45, 7.4, 5.16], [1.55, 10.07, 3.0]], "Si": [[4.14, 6.38, 4.0], [0.77, 2.96, 4.84]]}}, "density": {"method": "The volume that VASP's r²SCAN+rVV10 gave after the learned potential's quench.", "known_error": "It was 4% from the measured density (root mean square) in 45 oxide glasses and dense films.", "g_per_cm3": 9.41}, "thermal_conductivity": {"method": "Calculated by the harmonic theory of Allen and Feldman, in r²SCAN+rVV10 without spin, by our plane-wave PAW DFT code. That relaxed the cell's atoms again at its volume, to 0.003 eV/Å, and found its force constants by perturbation theory, at 500 eV and Γ. They were interpolated to 4×4×4 wavevectors, with the long-ranged forces of the Born charges. A mode's diffusivity sums its couplings to the others by the heat flux, and we gave that sum's delta function a Gaussian's standard deviation of 1.2 meV, which is four spacings of the lower half of the modes. The modes have Bose–Einstein statistics, and the structure is frozen at every temperature. Anharmonicity, the long free paths of sound waves, any electrons' heat and a film's interfaces are left out.", "known_error": "It usually reads low, and it failed its check on films. For about 55 bulk oxide glasses at room temperature, it gave a median 0.8 of the measured value, and 0.65 to 1.1 for eight in ten. About a quarter of those were measured as diffusivities, which we multiplied by our own heat capacities. For 19 oxide and nitride films the median was 0.8 too, but that range was 0.5 to 1.6, and it predicted the changes between one laboratory's films no better than assuming none. In–Zn and In–Ga–Zn oxides read 0.45 to 0.75, and no oxide of Hf or Zr could be checked. Other temperatures are nearly unchecked, and the cold values can be much lower still, as Si₃N₄'s was at 100 K.", "at_300_k_w_per_m_k": 0.772, "along_x_y_and_z_at_300_k_w_per_m_k": [0.789, 0.711, 0.817], "by_temperature_w_per_m_k": {"100 K": 0.382, "150 K": 0.519, "200 K": 0.628, "250 K": 0.711, "300 K": 0.772, "400 K": 0.852, "500 K": 0.897, "600 K": 0.924}}, "dielectric_response": {"method": "Perturbation theory in r²SCAN+rVV10 by our DFT code, on a shifted 2×2×2 mesh, with the ions' part from the harmonic modes at Γ. One soft mode can dominate that part in a cell.", "known_error": "These weren't themselves checked against measurements. In 356 oxide cells both constants were a median 2% above those of a method in VASP, whose static constant erred by about 25% against measured oxides. That one was 1.6 to 1.8 times too high for five of nine films with much La or Zr, and only 0.4 to 0.6 of the four highest measured constants, those of Nb₂O₅, SrTa₂O₆, LaLuO₃ and a bismuth borate.", "electronic_dielectric_constant": 5.7, "static_dielectric_constant": 21.3, "mean_born_charges_e": {"Al": 3.03, "Hf": 4.79, "N": -3.18, "O": -2.68, "Si": 3.39}}, "notes_on_the_results": {"remarks": ["1 of the 6 melts showed Bragg peaks at first, and ended amorphous only when cooled again, faster."]}, "run_times": ["r²SCAN+rVV10 relaxation, perturbation theory with a field and Allen–Feldman sums in our DFT code (98 atoms): 874 s on 16 vCPUs (AMD EPYC)."]}